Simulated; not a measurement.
{"formula": "TlV3O6(SeO3)2", "space_group": "P6_3", "property": "electronic permittivity and Born charges", "method": {"name": "HSE06 perturbation theory, with the ions held, on the structure from r²SCAN", "program": "dft", "known_error": "In our tests of HSE06 on 19 crystals without moments, the electronic permittivity was typically 2% from the measured one, and at worst 35% too low."}, "notes": ["The indices and the reflectance, at normal incidence, hold well below the gap and above the vibrations, and the polarisability is by Clausius and Mossotti's relation. A single permittivity is a mean over directions, and the single index and the reflectance follow from the mean electronic permittivity. The principal indices are listed lowest first, and the birefringence is their spread.", "Tensors have x along a and y in the plane of a and b, and a Born tensor is that of the atom at its site's listed position, with a row for each direction of the field. An element's sites are numbered in the structure's order.", "The structure's stability wasn't tested in HSE06.", "The values leave out spin–orbit coupling.", "The remaining notes are on the crystal's structure and ground state.", "In our tests on thirteen oxides of pentavalent V, the gap in r²SCAN was from 13% narrower than the measured one to 30% wider, and more often wider."], "caution": "The crystal's structure or ground state is in some doubt; see the notes after the results.", "values": {"electronic_permittivity": 4.17, "refractive_index": 2.04, "principal_refractive_indices": [1.854, 2.131, 2.131], "birefringence": 0.277, "reflectance_below_the_gap": 0.117, "electronic_polarisability_Å3_per_formula_unit": 31.1, "electronic_permittivity_tensor": [[4.54, 0, 0], [0, 4.54, 0], [0, 0, 3.44]], "born_charges_e": [{"site": "Tl", "mean": 1.65, "tensor": [[1.79, -0.09, 0], [0.09, 1.79, 0], [0, 0, 1.36]]}, {"site": "V", "mean": 5.37, "tensor": [[4.69, 0.16, -0.18], [-0.04, 7.63, 1.19], [-0.19, 0.14, 3.79]]}, {"site": "Se1", "mean": 3.67, "tensor": [[4.04, -0.21, 0], [0.21, 4.04, 0], [0, 0, 2.94]]}, {"site": "Se2", "mean": 2.96, "tensor": [[3.58, 0.11, 0], [-0.11, 3.58, 0], [0, 0, 1.73]]}, {"site": "O1", "mean": -2.1, "tensor": [[-1.64, 1.54, -0.14], [1.63, -3.99, 0.24], [-0.17, 0.1, -0.69]]}, {"site": "O2", "mean": -1.99, "tensor": [[-2.4, 0.58, -1.83], [0.59, -1.19, 0.69], [-0.64, 0.07, -2.37]]}, {"site": "O3", "mean": -2.19, "tensor": [[-1.91, -1.5, -0.44], [-1.46, -3.77, -0.29], [-0.43, -0.32, -0.88]]}, {"site": "O4", "mean": -1.85, "tensor": [[-2.09, 0.82, -1.32], [0.74, -1.62, 0.93], [-0.14, 0.27, -1.86]]}]}, "structure": {"cell": {"a": 7.096, "c": 11.607}, "sites": [["Tl", "2b", "1/3", "2/3", -0.0379], ["V", "6c", 0.1233, 0.334, 0.3203], ["Se", "2a", 0, 0, 0.1013], ["Se", "2b", "1/3", "2/3", 0.5438], ["O", "6c", 0.0801, 0.5383, 0.2956], ["O", "6c", 0.1174, 0.8662, 0.1653], ["O", "6c", 0.1224, 0.8699, 0.8529], ["O", "6c", 0.1983, 0.7825, 0.4813]], "relaxed_in": "r²SCAN", "starting_structure": "a measured one from the Crystallography Open Database"}, "ground_state": {"method": "r²SCAN", "program": "dft", "energy_above_hull_meV_per_atom": 0, "magnetic_order": "none"}, "notes_on_the_results": {"notes": ["The remaining notes are on the crystal's structure and ground state.", "The crystal's relaxation moved far from the starting structure."]}, "run_times": {"this_property": ["HSE06 single point (36 atoms, 18 k-points): 30 s on 16 vCPUs (AMD EPYC).", "HSE06 DFPT permittivity and Born charges with their ground state (36 atoms, 18 k-points, further k-points of its own for the field's response): 1.9 min on 32 vCPUs (AMD EPYC).", "Together these used 70 vCPU-minutes."]}}